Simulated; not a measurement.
{"formula": "SrI2", "space_group": "Pbca", "property": "Bader charges", "method": {"name": "r²SCAN+rVV10, with Bader's analysis of the density", "program": "our DFT code", "known_error": "In our tests on over 100 crystals, our DFT code's and VASP's mean charges of an element differed by 0.01 e in the median, and by about 0.3 e at most, in perchlorates, where our DFT code's match a calculation with all the electrons."}, "notes": ["A Bader charge is not an oxidation state: in a salt it's usually smaller, and in an alloy it also counts how the atoms share the space.", "Our own script averages the atoms' charges, and gives any maximum of the density on a bond between two like atoms of a non-metal or metalloid to those atoms.", "The values leave out spin–orbit coupling.", "The remaining notes are on the crystal's structure and ground state.", "The gap of a halide in r²SCAN+rVV10 is typically 25 to 35% too narrow, by our tests.", "With spin–orbit coupling a gap in r²SCAN+rVV10 is usually too narrow, so it needn't be nearer the real one than the gap without."], "caution": "The crystal's structure or ground state is in some doubt; see the notes after the results.", "values": {"mean_charges_e": {"Sr": 1.56, "I": -0.78}, "mean_basin_volumes_Å3": {"Sr": 20.7, "I": 51.4}}, "structure": {"cell": {"a": 7.89, "b": 15.143, "c": 8.273}, "sites": [["Sr", "8c", 0.222, 0.109, 0.0521], ["I", "8c", 0.0069, 0.0365, 0.7298], ["I", "8c", 0.168, 0.7008, 0.3962]], "relaxed_in": "r²SCAN+rVV10", "starting_structure": "a measured one from the Crystallography Open Database"}, "ground_state": {"method": "r²SCAN+rVV10", "program": "our DFT code", "energy_above_hull_meV_per_atom": 0, "magnetic_order": "none"}, "notes_on_the_results": {"notes": ["The remaining notes are on the crystal's structure and ground state.", "The ground state's band edges weren't searched for again with spin–orbit coupling, so its gap with that may be too wide."]}, "run_times": {"this_property": ["Our DFT code, r²SCAN+rVV10 single point with Bader charges (24 atoms, 48 k-points): 35 s on 16 vCPUs (AMD EPYC)."]}}